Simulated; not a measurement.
{"formula": "ZrMnRh2", "space_group": "Fm-3m", "property": "magnetocrystalline anisotropy and orbital moments", "method": {"name": "r²SCAN with spin–orbit coupling, by second variation with a local stand-in for r²SCAN's exchange–correlation kernel in the spins' response", "program": "dft", "known_error": "We haven't tested its orbital moments against measurements."}, "notes": ["Orbital moments are means over a site's atoms, within atomic spheres, in second variation, and positive where parallel to the atom's spin.", "The finest k-mesh has 729 points, with 48 empty bands and a smearing of 0.1 eV.", "The remaining notes are on the crystal's structure and ground state.", "r²SCAN can give a metal moments that are too large, or that the real one lacks, and can choose the wrong order."], "values": {"anisotropy_constant_MJ_per_m3": null, "spin_magnetisation_T": 0.9, "orbital_moments_μB": {"spins along a": {"Mn": 0.008, "Rh": 0.022}}}, "structure": {"cell": {"a": 6.335}, "sites": [["Zr", "4a", 0, 0, 0], ["Mn", "4b", 0.5, 0.5, 0.5], ["Rh", "8c", 0.25, 0.25, 0.25]], "relaxed_in": "r²SCAN", "starting_structure": "a calculated one from the Open Quantum Materials Database"}, "ground_state": {"method": "r²SCAN", "program": "dft", "energy_above_hull_meV_per_atom": 0, "magnetic_order": "ferromagnetic"}, "notes_on_the_results": {"notes": ["Spin–orbit coupling is added to the collinear state by second variation. In r²SCAN the spin moments within atomic spheres are Mn 4.13, Rh 0.41 μB.", "The crystal and its order are cubic, so to second order in the coupling no direction is favoured. The fourth-order constant that is left isn't calculated. In a metal it is usually some hundredths of a MJ/m³, but can be much more where an atom has a large orbital moment."]}, "run_times": {"this_property": ["r²SCAN single point with force-theorem magnetic anisotropy (4 atoms, 9×9×9 k-mesh, spin-polarised): 19 s on 4 vCPUs (AMD EPYC)."]}}